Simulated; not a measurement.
{"formula": "Sc6Ni2Sn", "space_group": "Immm", "property": "Mössbauer parameters", "of": {"nucleus": "119Sn"}, "method": {"name": "r²SCAN", "program": "dft", "known_error": "In our tests its isomer shifts missed 27 measured ones by 0.12 mm/s on average, and its splittings were typically a quarter off, and too large for tin(II)."}, "notes": ["The parameters are for atoms at rest. Velocities are for the γ ray of 23.87 keV. The splitting has the sign of eQVzz, for the excited level's tabulated quadrupole moment Q of −132 mb (Stone, IAEA, INDC(NDS)-0833, 2021). A site's number counts its element's sites in the structure's order.", "The isomer shift is against CaSnO₃ or SnO₂, from the density at the nucleus by a straight line that is fitted to the measured shifts of 27 sites. How well it ranks similar crystals hasn't been tested.", "Spin–orbit coupling is left out, which can move the gradients at and beside Sn. In our tests it moved some heavy elements' by next to nothing, and Bi's in Bi₂Se₃ by over half."], "values": {"sites": {"Sn1": {"isomer_shift_mm_per_s": 1.62, "quadrupole_splitting_mm_per_s": -0.48, "Vzz_1e21_V_per_m2": 5.67, "asymmetry": 0.42, "Vzz_axis": "along b"}, "Sn2": {"isomer_shift_mm_per_s": 1.85, "quadrupole_splitting_mm_per_s": -0.51, "Vzz_1e21_V_per_m2": 6.05, "asymmetry": 0.35, "Vzz_axis": "along b (towards a neighbouring Ni)"}}, "mean_isomer_shift_mm_per_s": 1.73}, "structure": {"cell": {"a": 8.808, "b": 8.937, "c": 9.377}, "sites": [["Sc", "8l", 0, 0.2852, 0.2303], ["Sc", "8m", 0.1998, 0, 0.1762], ["Sc", "8n", 0.2953, 0.3154, 0], ["Ni", "4g", 0, 0.1435, 0], ["Ni", "4i", 0, 0, 0.3687], ["Sn", "2b", 0, 0.5, 0.5], ["Sn", "2d", 0.5, 0, 0.5]], "relaxed_in": "r²SCAN", "starting_structure": "a calculated one from the Alexandria database"}, "ground_state": {"method": "r²SCAN", "program": "dft", "energy_above_hull_meV_per_atom": 13, "magnetic_order": "none"}, "notes_on_the_results": {"notes": ["By Löwdin's projections, Sn1's valence shell holds 1.44 s and 3.68 p electrons, of which the p orbital along the axis of Vzz holds 1.19 electrons, and the two across it 1.25 each on average; Sn2's valence shell holds 1.46 s and 3.50 p electrons, of which the p orbital along the axis of Vzz holds 1.11 electrons, and the two across it 1.20 each on average. These counts move charge from anions to cations, so they compare only between sites with like neighbours, and to about 0.03 electron. In our tests an imbalance of under 0.2 electron followed the gradient poorly. In a few test crystals an s electron was worth about +3.6 mm/s of shift, and a p electron −0.4."]}, "run_times": {"this_property": ["r²SCAN single point with electric field gradients, 2 runs (18 atoms): 19 s (256 k-points) and 21 s (500 k-points) on 16 vCPUs (AMD EPYC).", "r²SCAN single point (18 atoms, 256 k-points): 28 s on 16 vCPUs (AMD EPYC).", "Together these used 18 vCPU-minutes."]}}